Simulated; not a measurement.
{"formula": "Cs2Cu3NiF10", "space_group": "P-1", "property": "refractive index and optical absorption", "method": {"name": "r²SCAN+U by independent particles, moved to HSE06's gap, without excitons, local fields, phonons or spin–orbit coupling", "program": "dft", "known_error": "We have no test on magnets, and in our tests on 54 other crystals with direct gaps over 1.2 eV, it missed the refractive index measured below the gap by 3% on average."}, "notes": ["The onsets share the error of HSE06's gap. In our tests on 44 magnetic insulators of 3d metals, HSE06 missed the measured gap, mostly an edge of absorption, by 0.7 eV on average, and was usually too wide.", "Coordinates of k are in the reciprocal axes of the conventional cell.", "The remaining notes are on the crystal's structure and ground state.", "r²SCAN+U can choose the wrong magnetic order, or give one to a crystal that really has none."], "caution": "Some of these results are doubtful; see the notes after them.", "structure": {"cell": {"a": 6.484, "b": 6.828, "c": 7.135, "alpha": 98.68, "beta": 116.7, "gamma": 110.44}, "sites": [["Cs", "2i", 0.2272, 0.3693, 0.6304], ["Cu", "1a", 0, 0, 0], ["Cu", "1c", 0, 0.5, 0], ["Cu", "1d", 0.5, 0, 0], ["Ni", "1f", 0.5, 0, 0.5], ["F", "2i", 0.1333, 0.7195, 0.9018], ["F", "2i", 0.1914, 0.0337, 0.3033], ["F", "2i", 0.2859, 0.6669, 0.3052], ["F", "2i", 0.3163, 0.1811, 0.0172], ["F", "2i", 0.3519, 0.9471, 0.6905]], "relaxed_in": "r²SCAN+U (U = 2.4 eV on Ni)", "starting_structure": "a calculated one from the Alexandria database"}, "values": {"refractive_index_at_long_wavelengths": 1.53, "electronic_permittivity": 2.35, "refractive_index_at_589_nm": 1.55, "refractive_index_at_589_nm_by_polarisation": {"at 30° from b": 1.51, "at 50° from c": 1.55, "at 45° from c": 1.58}, "birefringence_at_long_wavelengths": 0.059, "birefringence_at_589_nm": 0.072, "abbe_number": 46, "onset_of_direct_absorption_at_1_per_μm_eV": 4.38, "onset_above_band_gap_eV": 0.12, "onset_of_direct_absorption_at_10_per_μm_eV": 4.57, "direct_absorption_at_589_nm_per_μm": 0, "efficiency_of_an_ideal_solar_cell_0.5_μm_thick_by_direct_absorption_percent": 0.0}, "ground_state": {"method": "r²SCAN+U", "program": "dft", "energy_above_hull_meV_per_atom": 0, "magnetic_order": "ferrimagnetic"}, "notes_on_the_results": {"notes": ["Every transition is moved up by 3.20 eV, which makes the least direct gap 4.38 eV, as in HSE06. The band gap in HSE06 is 4.26 eV, and without a phonon or the flip of a spin nothing is absorbed between the two.", "The transition across r²SCAN+U's least direct gap, at a point near k = (0, 0.33, −0.06), is weak: its Kane energy 2|p|²/m is 0.03 eV, as a mean over polarisations. No transition at that point up to 3.0 eV higher has a mean Kane energy of 1 eV.", "Some polarisation reaches 1 per μm at 4.38 eV, and at 4.86 eV all of them do, a spread of 0.49 eV. The first polarisation lies at 50° from b and the last at 35° from c, 89° apart.", "Up to 11 eV, the mean ε₂, smoothed by 0.1 eV, has 5 peaks, of which the lowest in energy and the most prominent are 1.0 at 4.7 eV, 0.59 at 6.4 eV, 0.97 at 9.2 eV and 1.1 at 10.8 eV.", "The shift exceeds the gap that it corrects, so the strength of the absorption near the edge is uncertain. Where that absorption is strong, the index is uncertain too, even at long wavelengths. In a magnet one shift for all transitions is crude, and those within an ion's own shell, which colour many such crystals, are missing.", "The remaining notes are on the crystal's structure and ground state.", "The crystal has moments on Cu, which has no U, and in our tests on such compounds the gap in r²SCAN+U was typically a third of HSE06's."]}, "run_times": {"this_property": ["HSE06 single point with band energies (16 atoms, 36 k-points, bands at 7 k-points, spin-polarised): 87 s on 16 vCPUs (Intel Xeon).", "r²SCAN+U single point with independent-particle optics (16 atoms, 180 k-points, 139 bands, k·p interpolation between the k-points, spin-polarised): 1.9 min on 16 vCPUs (Intel Xeon).", "r²SCAN+U single point with independent-particle optics (16 atoms, 180 k-points, 1 k-point for the optics, 27 empty bands, spin-polarised): 61 s on 16 vCPUs (AMD EPYC).", "Together these used 70 vCPU-minutes."]}}